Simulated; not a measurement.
{"formula": "NaAgBiBr5", "space_group": "C2/c", "property": "electric field gradients and quadrupole couplings", "method": {"name": "r²SCAN+rVV10", "program": "dft", "known_error": "In our tests on 74 crystals, 83 quadrupole couplings of various elements lay typically 10% from the measured ones, and within 25% four times in five, though small ones can be far off."}, "notes": ["The gradients are for atoms at rest. Vzz is the tensor's principal value of largest size. A coupling is the size of eQVzz/h, for the isotope's tabulated quadrupole moment Q (Stone, IAEA, INDC(NDS)-0833, 2021, and for Bi arXiv:2503.19488). A site's number counts its element's sites in the structure's order. The gradients are calculated with harder PAW data than usual, which can change the gradients at elements other than Bi by about a tenth.", "Spin–orbit coupling is left out, which can move the gradients at and beside Bi. In our tests it moved some heavy elements' by next to nothing, and Bi's in Bi₂Se₃ by over half.", "The remaining notes are on the crystal's structure and ground state.", "r²SCAN+rVV10 puts Cu's and Ag's filled d levels too high, so such a compound's gap is typically 1 to 2 eV too narrow, and can close.", "With spin–orbit coupling a gap in r²SCAN+rVV10 is usually too narrow, so it needn't be nearer the real one than the gap without."], "caution": "Some of these results are doubtful; see the notes after them.", "structure": {"cell": {"a": 7.561, "b": 13.496, "c": 10.212, "beta": 106.51}, "sites": [["Na", "4e", 0, 0.4633, 0.25], ["Ag", "4e", 0, 0.725, 0.25], ["Bi", "4a", 0, 0, 0], ["Br", "4e", 0, 0.0977, 0.25], ["Br", "8f", 0.1565, 0.3956, 0.9687], ["Br", "8f", 0.207, 0.1662, 0.6335]], "relaxed_in": "r²SCAN+rVV10", "starting_structure": "a calculated one from the Alexandria database"}, "values": {"sites": {"Na": {"Vzz_1e21_V_per_m2": 0.95, "asymmetry": 0.32, "isotope": "23Na", "quadrupole_coupling_size_MHz": 2.38, "highest_NQR_line_MHz": 1.21}, "Ag": {"Vzz_1e21_V_per_m2": 3.31, "asymmetry": 0.85}, "Bi": {"Vzz_1e21_V_per_m2": -10.7, "asymmetry": 0.96, "Vzz_axis": "towards a neighbouring Br", "isotope": "209Bi", "quadrupole_coupling_size_MHz": 109, "highest_NQR_line_MHz": 16.8}, "Br1": {"Vzz_1e21_V_per_m2": 23.8, "asymmetry": 0.71, "isotope": "79Br", "quadrupole_coupling_size_MHz": 177, "highest_NQR_line_MHz": 95.9}, "Br2": {"Vzz_1e21_V_per_m2": 22.1, "asymmetry": 0.51, "isotope": "79Br", "quadrupole_coupling_size_MHz": 165, "highest_NQR_line_MHz": 86.1}, "Br3": {"Vzz_1e21_V_per_m2": 18.8, "asymmetry": 0.99, "isotope": "79Br", "quadrupole_coupling_size_MHz": 140, "highest_NQR_line_MHz": 80.7}}}, "ground_state": {"method": "r²SCAN+rVV10", "program": "dft", "energy_above_hull_meV_per_atom": 51, "magnetic_order": "none"}, "notes_on_the_results": {"notes": ["By Löwdin's projections, Bi's p orbital along the axis of Vzz holds 0.69 electrons, and the two across it 0.67 each on average. These counts move charge from anions to cations, so they compare only between sites with like neighbours, and to about 0.03 electron. In our tests an imbalance of under 0.2 electron followed the gradient poorly.", "Where the asymmetry is near 1, Vzz's sign and axis say little."]}, "run_times": {"this_property": ["r²SCAN+rVV10 single point with electric field gradients (16 atoms, 80 k-points, 800 eV cutoff): 49 s on 16 vCPUs (Intel Xeon).", "r²SCAN+rVV10 single point (16 atoms, 80 k-points): 17 s on 16 vCPUs (Intel Xeon).", "Together these used 18 vCPU-minutes."]}}